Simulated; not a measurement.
{"formula": "Sc2ZrAl", "space_group": "I4/mmm", "property": "Bader charges", "method": {"name": "r²SCAN, with Bader's analysis of the density", "program": "our DFT code", "known_error": "In our tests on over 100 crystals, our DFT code's and VASP's mean charges of an element differed by 0.01 e in the median, and by about 0.3 e at most, in perchlorates, where our DFT code's match a calculation with all the electrons."}, "notes": ["A Bader charge is not an oxidation state: in a salt it's usually smaller, and in an alloy it also counts how the atoms share the space.", "Our own script averages the atoms' charges, and gives any maximum of the density on a bond between two like atoms of a non-metal or metalloid to those atoms.", "Electrons between the atoms, as in an electride, count as an atom's unless the density has a maximum there."], "caution": "The crystal's structure or ground state is in some doubt; see the notes after the results.", "values": {"mean_charges_e": {"Sc": 1.08, "Zr": -0.48, "Al": -1.67}, "mean_basin_volumes_Å3": {"Sc": 14.3, "Zr": 27.8, "Al": 29.4}}, "structure": {"cell": {"a": 4.286, "c": 9.327}, "sites": [["Sc", "4d", 0, 0.5, 0.25], ["Zr", "2a", 0, 0, 0], ["Al", "2b", 0, 0, 0.5]], "relaxed_in": "r²SCAN", "starting_structure": "a calculated one from the Alexandria database"}, "ground_state": {"method": "r²SCAN", "program": "our DFT code", "energy_above_hull_meV_per_atom": 75, "magnetic_order": "antiferromagnetic"}, "notes_on_the_results": {"notes": ["The remaining notes are on the crystal's structure and ground state.", "DFT often gives a metal weak moments that the real one lacks, so this one's may not be real."]}, "run_times": {"this_property": ["Our DFT code, r²SCAN single point with Bader charges (8 atoms, 1,600 k-points, spin-polarised): 33 s on 16 vCPUs (Intel Xeon)."]}}